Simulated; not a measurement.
{"formula": "Cd2As2O7", "space_group": "C2/m", "property": "band gap", "method": {"name": "HSE06, without phonons or spin–orbit coupling, but for the values that name the coupling", "program": "dft", "known_error": "In our tests on 31 oxides and halides of Zn, Cd, Ga, In, Ge, Sn or Sb, HSE06's gap was nearly always narrower than the measured one, by 0.55 eV on average."}, "notes": ["Coordinates of k are in the reciprocal axes of the conventional cell.", "The remaining notes are on the crystal's structure and ground state.", "A real form can lie above another if it is made at high pressure or temperature. DFT can also misrank two forms, as r²SCAN puts rutile above anatase, and hcp Co above bcc."], "caution": "The crystal's structure or ground state is in some doubt; see the notes after the results.", "structure": {"cell": {"a": 7, "b": 9.067, "c": 4.871, "beta": 101.73}, "sites": [["Cd", "4g", 0, 0.3039, 0], ["As", "4i", 0.227, 0, 0.41], ["O", "2c", 0, 0, 0.5], ["O", "4i", 0.3853, 0, 0.7168], ["O", "8j", 0.2355, 0.1544, 0.2236]], "relaxed_in": "r²SCAN", "starting_structure": "a measured one from the Crystallography Open Database"}, "values": {"band_gap_eV": 3.69, "gap_type": "indirect", "valence_top_at": "zone-boundary point k = (0, 0, 0.5)", "conduction_bottom_at": "Γ", "least_direct_gap_eV": 4.18, "least_direct_gap_at": "Γ", "band_gap_with_spin_orbit_eV": 3.69}, "ground_state": {"method": "r²SCAN", "program": "dft", "energy_above_hull_meV_per_atom": 7, "band_gap_eV": 2.54, "magnetic_order": "none"}, "notes_on_the_results": {"notes": ["Spin–orbit coupling doesn't change the gap in r²SCAN on this structure, and so is taken not to change HSE06's.", "The remaining notes are on the crystal's structure and ground state.", "The crystal lies 7 meV per atom above another structure of this formula, one built by analogy with a form of Cd₂V₂O₇, in space group P-1."]}, "run_times": {"this_property": ["HSE06 single point with band energies (11 atoms, 75 k-points, bands at 8 k-points): 21 s on 16 vCPUs (AMD EPYC).", "r²SCAN+SOC single point with band energies (11 atoms, 60 k-points, with a search for the band edges over many further k-points): 10 s on 16 vCPUs (AMD EPYC).", "Together these used 8.3 vCPU-minutes.", "Of these, the runs added for a study of the band edges with spin–orbit coupling (methods run: r²SCAN+SOC) used 2.7 vCPU-minutes.", "A calculation may also rest on runs that weren't added for it."]}}